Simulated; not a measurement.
{"formula": "Bi12GeO20", "space_group": "I23", "property": "an insulator's quasiparticle gap, as photoemission measures it", "method": {"name": "G₀W₀, starting from the crystal as relaxed in r²SCAN", "program": "dft", "settings": {"start": "HSE06"}, "as_run": ["G₀W₀ from HSE06, by the DFT code, on the structure that r²SCAN relaxed in the DFT code, with the screening's full dependence on frequency and without spin–orbit coupling or phonons."], "by_quantity": ["band gap, least direct gap: G₀W₀ from HSE06"], "in_general": "One step of many-body perturbation theory corrects a starting functional's band edges for screened exchange and correlation. Excitons, phonons and spin–orbit coupling, which usually lower absorption edges, are left out. Started from r²SCAN it averaged 0.1 eV above 24 simple solids' measured gaps, and started from HSE06 0.3, scattering by 0.2. From r²SCAN, shallow filled d levels left gaps too narrow, by 1.4 eV in CuCl and 0.5 in ZnO, probably partly because our basis is incomplete. The DFT code calculates the quasiparticle levels. Our own scripts extrapolate them in plane waves and k-points, interpolate the corrections onto the crystal's denser bands, and for heavy atoms may estimate spin–orbit coupling from its effect in r²SCAN."}, "notes": ["G₀W₀ from HSE06, by the DFT code, on the structure that r²SCAN relaxed in the DFT code, with the screening's full dependence on frequency and without spin–orbit coupling or phonons."], "structure": {"cell": {"a": 10.191}, "sites": [["Bi", "24f", 0.0165, 0.1762, 0.6813], ["Ge", "2a", 0, 0, 0], ["O", "8c", 0.1003, 0.1003, 0.1003], ["O", "8c", 0.3049, 0.3049, 0.3049], ["O", "24f", 0.0127, 0.3663, 0.2515]], "relaxed_in": "r²SCAN", "starting_structure": "a measured one from the Crystallography Open Database"}, "values": {"band_gap_by_G₀W₀_from_HSE06_in_eV": 4.15, "least_direct_gap_by_G₀W₀_from_HSE06_in_eV": 4.5, "excess_of_the_least_direct_gap_over_the_band_gap_by_G₀W₀_from_HSE06_in_eV": 0.35}, "notes_on_the_results": {"notes": ["Band gap by G₀W₀: 4.15 eV, indirect, from Γ to H. The least direct gap is 4.50 eV, at a point near k = (0.6, 0, 0). Here k is in the reciprocal axes of the conventional cell.", "In HSE06, G₀W₀'s two edge states lie 3.62 eV apart. With bare exact exchange in place of HSE06's exchange and correlation they would lie 10.2 eV apart, so screening takes back 6.1 eV. The quasiparticles' weights Z are 0.78 at the top and 0.84 at the bottom.", "Convergence: 16 k-points, with the screening and the empty bands cut off at 100 eV, give an unconverged 3.70 eV. Extrapolating the mesh, from 8 and 16 points, changes that by 0.00 eV. Extrapolating the basis, by runs with harder PAW files and cutoffs of up to 260 eV on a coarser mesh, from r²SCAN, and by a remainder that is fitted to higher cutoffs in small cells, changes it by +0.45 eV. The numerical error is about ±0.10 eV, mostly from the basis.", "Spin–orbit coupling narrows r²SCAN's gap by 0.33 eV."], "on_the_method": {"caveats": ["The numerical error is about ±0.10 eV, mostly from the basis."], "uncertainty_of_the_calculation": {"band gap": "0.1 eV"}}}, "run_times": {"this_calculation": ["G₀W₀@HSE06 quasiparticle energies with their ground state (33 atoms, 2×2×2 k-mesh, 1,359 bands, 100 eV screening cutoff): 18 min on 16 vCPUs (AMD EPYC).", "G₀W₀@HSE06 quasiparticle energies with their ground state (33 atoms, 16 k-points, 1,359 bands, 100 eV screening cutoff): 15 min on 60 vCPUs (AMD EPYC).", "G₀W₀@r²SCAN quasiparticle energies with their ground state (33 atoms, 1 k-point, 1,359 bands, 100 eV screening cutoff): 2.8 min on 4 vCPUs (AMD EPYC).", "G₀W₀@r²SCAN quasiparticle energies with their ground state, 2 runs (33 atoms, 1 k-point): 2.9 min (1,498 bands, 105 eV screening cutoff) and 8.8 min (2,752 bands, 165 eV screening cutoff) on 16 vCPUs (AMD EPYC).", "G₀W₀@r²SCAN quasiparticle energies with their ground state (33 atoms, 1 k-point, 5,243 bands, 260 eV screening cutoff): 9.6 min on 60 vCPUs (Intel Xeon).", "r²SCAN single point with band energies, 2 runs (33 atoms, 3×3×3 k-mesh): 17 s (bands at 2 k-points) and 31 s (bands at 1 k-point) on 4 vCPUs (AMD EPYC).", "r²SCAN+SOC single point with band energies (33 atoms, 3×3×3 k-mesh, with a search for the band edges over many further k-points): 12 min on 16 vCPUs (AMD EPYC).", "Together these used 36 vCPU-hours."]}}